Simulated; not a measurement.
{"formula": "Sm3Si6N11", "space_group": "P4bm", "property": "relaxed structure and formation energy", "method": {"name": "r²SCAN", "program": "our DFT code", "known_error": "On compounds of trivalent lanthanides with 4f in the core in our tests, it missed measured volumes by 1.5% and five formation enthalpies by 0.1 eV per atom on average. Its competing phases and elements may have used any of our builds. Put on one zero, their energies agreed within 0.13 meV per atom in nine of ten, but about one magnetic run in fifty ended in another state."}, "notes": ["A learned potential took the relaxation's first steps, and DFT finished it. No distortion of lower symmetry was looked for, except any that an order of spins or orbitals brings, so the crystal may be unstable against one.", "The hull is built from a list of measured and predicted phases of these elements, in the same method. Most of those were relaxed by a learned potential and then loosely by DFT, which in a few left the potential's cell as it was.", "A label such as Sm1 counts that element's sites, in the structure's order.", "The formation energy is relative to rhombohedral Sm, diamond Si and N₂ molecules.", "Our list of phases has no other structure of this formula, so none was compared.", "Sm is calculated as trivalent, with its 4f electrons held in the core, so their moment and levels are left out. Its PAW file is pslibrary's, regenerated with an added f projector that was set by agreement with VASP.", "Holding 4f in the core leaves false steps in formation energy from one lanthanide to the next. The energy above the hull mostly cancels these steps. A frozen 4f shell overstates the lanthanides' contraction. In our r²SCAN tests against measured cells, insulators' volumes were typically 2% too large with Pr or Nd and 1 to 2% too small with Dy to Tm, against 0.5% too large with Y, La or Lu. Sm's empty 4f level may really lie below the conduction band, and narrow the gap.", "The gap in r²SCAN is usually too narrow, unless a real 4f level lies inside it."], "structure": {"cell": {"a": 10.004, "c": 4.854}, "sites": [["Sm", "2a", 0, 0, 0], ["Sm", "4c", 0.1821, 0.6821, 0.0159], ["Si", "4c", 0.3819, 0.8819, 0.0605], ["Si", "8d", 0.0793, 0.2088, 0.5494], ["N", "2b", 0.5, 0, 0.0907], ["N", "4c", 0.3472, 0.8472, 0.7134], ["N", "8d", 0.0773, 0.2271, 0.1958], ["N", "8d", 0.0796, 0.8199, 0.6651]], "relaxed_in": "r²SCAN", "before_relaxation": {"source": "a calculated one from the Materials Project", "space_group": "P4bm", "cell": {"a": 10.01, "c": 4.855}, "sites": [["Sm", "2a", 0, 0, 0], ["Sm", "4c", 0.1822, 0.6822, 0.0151], ["Si", "4c", 0.382, 0.882, 0.0603], ["Si", "8d", 0.0793, 0.2087, 0.5493], ["N", "2b", 0.5, 0, 0.0898], ["N", "4c", 0.3469, 0.8469, 0.7134], ["N", "8d", 0.0772, 0.2273, 0.1958], ["N", "8d", 0.0795, 0.8198, 0.6646]]}}, "values": {"formation_energy_eV_per_atom": -1.528, "energy_above_hull_meV_per_atom": 0, "band_gap_eV": 3.44, "gap_is_direct": true, "least_direct_gap_eV": 3.44, "density_g_per_cm3": 5.29, "volume_Å3_per_atom": 12.15, "magnetic_order_without_4f_moments": "none", "dimensions_of_bonding": 3, "is_polar": true, "nearest_neighbours_Å": {"Si–N": 1.68, "Sm–N": 2.42}, "neighbours": {"Sm1": "8 N (4 at 2.55 and 4 at 2.58 Å), 8 Si (4 at 3.13 and 4 at 3.48 Å) and 4 Sm at 3.67 Å", "Sm2": "8 N at 2.42 to 2.88 Å, 5 Si (1 at 2.84, 2 at 3.08 and 2 at 3.30 Å) and 2 Sm at 3.67 Å [4 more N at 3.59 to 3.67 Å]", "Si1": "4 N (1 at 1.68, 2 at 1.73 and 1 at 1.75 Å), 3 Sm (1 at 2.84 and 2 at 3.08 Å) and 4 Si (2 at 2.96 and 2 at 3.05 Å) [SiN₄ tetrahedron, angles 104 to 116°]", "Si2": "4 N (1 at 1.71, 2 at 1.73 and 1 at 1.76 Å), 3 Si (1 at 2.96, 1 at 3.00 and 1 at 3.05 Å) and 1 Sm at 3.13 Å [SiN₄ tetrahedron, angles 101 to 114°]", "N1": "2 Si at 1.68 Å (170° apart) and 2 Sm at 2.60 Å", "N2": "3 Si (1 at 1.75 and 2 at 1.76 Å) and 1 Sm at 2.76 Å", "N3": "2 Si at 1.73 Å (118° apart) and 3 Sm (1 at 2.58, 1 at 2.60 and 1 at 2.88 Å)", "N4": "2 Si at 1.71 and 1.73 Å (133° apart) and 2 Sm at 2.42 and 2.55 Å"}, "lowest_mixture_of_other_formulas": [{"formula": "SmSi3N5", "space_group": "P2_12_12_1", "share_of_atoms": 0.9, "formation_energy_eV_per_atom": -1.448, "structure_is_by_analogy": true}, {"formula": "SmN", "space_group": "Fm-3m", "share_of_atoms": 0.1, "formation_energy_eV_per_atom": -1.745, "structure_is_from": "the Materials Project"}], "energy_above_that_mixture_meV_per_atom": -51}, "notes_on_the_results": {"notes": ["Through its 8 N, Sm1 shares faces with 4 Sm, edges with 4 Si, and corners with 8 Si. Through its 8 N, Sm2 shares faces with 2 Sm and 1 Si, edges with 4 Si, and corners with 5 Sm and 6 Si. Through its 4 N, Si1 shares a face with 1 Sm, edges with 2 Sm, and corners with 2 Sm and 5 Si (Si–N–Si 118 to 170°). Through its 4 N, Si2 shares edges with 2 Sm, and corners with 4 Sm and 5 Si (Si–N–Si 117 to 133°).", "The relaxed crystal is itself among the listed phases, one from the Materials Project, and the Materials Project or the COD lists a sample in its space group.", "No moments survive from a start with parallel spins.", "The band gap is direct, at Z."]}, "run_times": {"relaxation_and_ground_state": ["The learned potential PET-OMat, first guess at the structure, which DFT may not use (40 atoms): 12 s on 4 vCPUs (AMD EPYC).", "Our DFT code, r²SCAN single point (40 atoms, 24 k-points, spin-polarised): 54 s on 4 vCPUs (AMD EPYC).", "Our DFT code, r²SCAN single point (40 atoms, 80 k-points): 16 s on 16 vCPUs (AMD EPYC).", "Our DFT code, r²SCAN relaxation (40 atoms, 24 k-points, 5 steps): 14 s on 16 vCPUs (AMD EPYC).", "Our DFT code, r²SCAN single point with band energies (40 atoms, 24 k-points, bands at 40 k-points): 25 s on 16 vCPUs (AMD EPYC).", "Our DFT code, r²SCAN single point with band energies (40 atoms, 24 k-points, bands at 6 k-points): 40 s on 4 vCPUs (AMD EPYC).", "Together these used 22 vCPU-minutes."]}}